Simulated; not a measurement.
{"formula": "Tl5BiSe4", "space_group": "C2/m", "property": "relaxed structure and formation energy", "method": {"name": "r²SCAN+rVV10", "program": "dft"}, "notes": ["A learned potential took the relaxation's first steps, and DFT finished it. No distortion of lower symmetry was looked for, except any that an order of spins or orbitals brings, so the crystal may be unstable against one.", "The values with spin–orbit coupling rest on a further run, with no atom moved. All the others leave it out. In our tests on four compounds of Pb, formation energies lay 0.12 eV per atom below measured enthalpies on average without the coupling, and 0.03 below with it.", "The hull is built from a list of measured and predicted phases of these elements, in the same method. Most of those were relaxed by a learned potential and then loosely by DFT, which in a few left the potential's cell as it was.", "Without spin–orbit coupling, which lowers free atoms of Tl, Pb, Bi and Po, the cohesive energy is too high.", "A label such as Tl1 counts that element's sites, in the structure's order.", "The formation energy is relative to hcp Tl, rhombohedral Bi and trigonal Se.", "Our list of phases has no other structure of this formula, so none was compared.", "Its two gaps alone don't show whether spin–orbit coupling has inverted the bands.", "Without spin–orbit coupling, the gap in r²SCAN+rVV10 of a compound of Pb, Bi or Po can be far wider than the real one, as it is in PbTe and Bi₂Te₃.", "With spin–orbit coupling a gap in r²SCAN+rVV10 is usually too narrow, unless the bands are inverted, so it needn't be nearer the real one than the gap without."], "caution": "Some of these results are doubtful; see the notes after them.", "values": {"formation_energy_eV_per_atom": -0.436, "energy_above_hull_meV_per_atom": 26, "cohesive_energy_eV_per_atom": 2.95, "band_gap_eV": 0.46, "gap_is_direct": false, "least_direct_gap_eV": 0.77, "density_g_per_cm3": 8.4, "volume_Å3_per_atom": 30.58, "magnetic_order": "none", "formation_energy_with_spin_orbit_eV_per_atom": -0.355, "band_gap_with_spin_orbit_eV": 0.31, "least_direct_gap_with_spin_orbit_eV": 0.54, "dimensions_of_bonding": 3, "is_polar": false, "nearest_neighbours_Å": {"Bi–Se": 2.92, "Tl–Se": 2.95}, "neighbours": {"Tl1": "4 Se at 3.23 Å and 4 Tl at 3.52 Å", "Tl2": "3 Se (1 at 2.95 and 2 at 3.05 Å) and 4 Tl (2 at 3.56 and 2 at 3.74 Å)", "Tl3": "4 Se (2 at 2.99, 1 at 3.15 and 1 at 3.41 Å) and 4 Tl (2 at 3.52 and 2 at 3.74 Å) [1 more Se at 3.93 Å]", "Bi": "6 Se (2 at 2.92 and 4 at 2.96 Å) [BiSe₆ octahedron, angles 87 to 93°]", "Se1": "1 Bi at 2.92 Å and 5 Tl (2 at 2.99, 2 at 3.05 and 1 at 3.15 Å)", "Se2": "4 Tl (1 at 2.95, 2 at 3.23 and 1 at 3.41 Å) and 2 Bi at 2.96 Å"}, "lowest_mixture_of_other_formulas": [{"formula": "Tl9BiSe6", "space_group": "I4/m", "share_of_atoms": 0.8, "formation_energy_eV_per_atom": -0.451, "structure_is_from": "the Materials Project"}, {"formula": "TlBiSe2", "space_group": "R-3m", "share_of_atoms": 0.2, "formation_energy_eV_per_atom": -0.505, "structure_is_from": "the Materials Project"}], "energy_above_that_mixture_meV_per_atom": 26}, "structure": {"cell": {"a": 18.569, "b": 4.309, "c": 8.427, "beta": 114.9}, "sites": [["Tl", "2a", 0, 0, 0], ["Tl", "4i", 0.2918, 0, 0.1843], ["Tl", "4i", 0.3502, 0, 0.7215], ["Bi", "2c", 0, 0, 0.5], ["Se", "4i", 0.1632, 0, 0.5349], ["Se", "4i", 0.4589, 0, 0.2349]], "relaxed_in": "r²SCAN+rVV10", "before_relaxation": {"source": "a calculated one from the Alexandria database", "space_group": "C2/m", "cell": {"a": 19.12, "b": 4.367, "c": 8.619, "beta": 112.09}, "sites": [["Tl", "2a", 0, 0, 0], ["Tl", "4i", 0.3046, 0, 0.1861], ["Tl", "4i", 0.3463, 0, 0.7051], ["Bi", "2c", 0, 0, 0.5], ["Se", "4i", 0.1615, 0, 0.5436], ["Se", "4i", 0.4697, 0, 0.2456]]}}, "notes_on_the_results": {"notes": ["With a gap as narrow as this crystal's, r²SCAN+rVV10 can put the wrong valley lowest, as it does in Ge.", "Through its 4 Se, Tl1 shares edges with 2 Tl and 2 Bi, and corners with 8 Tl (Tl–Se–Tl 64 to 115°) and 4 Bi. Through its 3 Se, Tl2 shares edges with 1 Tl and 2 Bi, and corners with 9 Tl (Tl–Se–Tl 74 to 178°). Through its 4 Se, Tl3 shares edges with 3 Tl and 2 Bi, and corners with 9 Tl (Tl–Se–Tl 64 to 178°) and 1 Bi. Through its 6 Se, Bi shares edges with 10 Tl and 2 Bi, and corners with 6 Tl.", "No moments survive from a start with parallel spins.", "The band gap is indirect, from a point near k = (0.22, 0, −0.36) to a point near k = (0.66, 0.42, −0.2). The least direct gap lies at the zone-boundary point k = (0.5, 0.5, 0). Here k is in the reciprocal axes of the conventional cell."], "on_the_method": {"known_error": "On compounds with a large volume per atom in our tests, it missed measured formation enthalpies by 0.06 eV per atom and volumes by 1.7% on average. Its competing phases and elements may have used any of our builds. Put on one zero, their energies agreed within 0.13 meV per atom in nine of ten, but about one magnetic run in fifty ended in another state."}}, "run_times": {"relaxation_and_ground_state": ["The learned potential PET-MAD, first guess at the structure, which DFT may not use (10 atoms): 8 s on 4 vCPUs (AMD EPYC).", "r²SCAN+rVV10 single point, 2 runs (10 atoms): 7 s (48 k-points) and 10 s (36 k-points, spin-polarised) on 4 vCPUs (AMD EPYC).", "r²SCAN+rVV10 relaxation, 3 runs (10 atoms): from 6 s (64 k-points, 2 steps) to 22 s (64 k-points, 8 steps) on 16 vCPUs, summing to 38 s.", "r²SCAN+rVV10 single point with band energies, 2 runs (10 atoms, 80 k-points): 11 s (bands at 131 k-points) and 13 s (bands at 54 k-points) on 16 vCPUs (Intel Xeon).", "r²SCAN+rVV10 single point with band energies (10 atoms, 80 k-points, bands at 10 k-points): 24 s on 4 vCPUs (Intel Xeon).", "r²SCAN+rVV10+SOC single point with band energies, 2 runs (10 atoms, 48 k-points): 19 s (bands at 12 k-points) and 27 s (with a search for the band edges over many further k-points) on 16 vCPUs (Intel Xeon).", "Together these used 32 vCPU-minutes."]}}